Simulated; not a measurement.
{"formula": "RbPb2NpBr8", "space_group": "P2/m", "property": "relaxed structure and formation energy", "method": {"name": "r²SCAN+rVV10", "program": "dft", "known_error": "On compounds of Pa to Cm in our tests, with or without rVV10, it missed over 50 measured formation enthalpies by 0.07 to 0.08 eV per atom and 147 volumes by 2.2% on average."}, "notes": ["A learned potential took the relaxation's first steps, and DFT finished it. No distortion of lower symmetry was looked for, except any that an order of spins or orbitals brings, so the crystal may be unstable against one.", "The values with spin–orbit coupling rest on a further run, with no atom moved and the spins started along c. All the others leave it out. With Pa to Cm we haven't tested the coupling's effect on the formation energy against measurement, and it can differ much between functionals and between programs.", "The hull is built from a list of measured and predicted phases of these elements, in the same method. Most of those were relaxed by a learned potential and then loosely by DFT, which in a few left the potential's cell as it was.", "In our tests the cohesive energies of Th to Cm missed by up to 1 eV per atom.", "Without spin–orbit coupling, which lowers free atoms of Tl, Pb, Bi and Po, the cohesive energy is too high.", "A label such as Br1 counts that element's sites, in the structure's order.", "The formation energy is relative to bcc Rb, fcc Pb, α-Np and solid Br₂.", "Our list of phases has no other structure of this formula, so none was compared.", "A partly filled 5f shell has several states in r²SCAN, and a calculation can end in one that is up to 0.1 eV per atom above the lowest, with another gap and another ranking of the magnetic orders.", "The moments on neptunium are the spins alone, without the orbital moment, which opposes the spin and is usually as large or larger. The real moments on neptunium, and their order, may be quite different, or they may vanish.", "Neptunium has no stable isotope, so this crystal is radioactive.", "With spin–orbit coupling a gap in r²SCAN+rVV10 is usually too narrow, so it needn't be nearer the real one than the gap without.", "r²SCAN+rVV10 can choose the wrong magnetic order, or give one to a crystal that really has none."], "caution": "Some of these results are doubtful; see the notes after them.", "values": {"formation_energy_eV_per_atom": -1.446, "energy_above_hull_meV_per_atom": 88, "cohesive_energy_eV_per_atom": 3.43, "band_gap_eV": 1.84, "gap_is_direct": false, "least_direct_gap_eV": 1.87, "density_g_per_cm3": 5.07, "volume_Å3_per_atom": 37.57, "magnetic_order": "ferromagnetic", "kind_of_order_is_decided_in_this_method": false, "net_moment_μB_per_formula_unit": 4.0, "formation_energy_with_spin_orbit_eV_per_atom": -1.377, "band_gap_with_spin_orbit_eV": 1.11, "dimensions_of_bonding": 3, "is_polar": false, "nearest_neighbours_Å": {"Np–Br": 2.88, "Pb–Br": 2.95, "Rb–Br": 3.29}, "neighbours": {"Rb": "6 Br (2 at 3.29 and 4 at 3.31 Å) [RbBr₆ octahedron, angles 77 to 103°]", "Pb": "6 Br (2 at 2.95, 2 at 3.02 and 2 at 3.18 Å) [PbBr₆ octahedron, angles 78 to 100°]", "Np": "6 Br (4 at 2.88 and 2 at 2.93 Å) [NpBr₆ octahedron, angles 86 to 94°]", "Br1": "2 Pb at 2.95 Å (102° apart) and 1 Rb at 3.29 Å", "Br2": "1 Np at 2.93 Å and 2 Pb at 3.18 Å", "Br3": "1 Np at 2.88 Å, 1 Pb at 3.02 Å and 1 Rb at 3.31 Å"}, "lowest_mixture_of_other_formulas": [{"formula": "RbPb2Br5", "space_group": "I4/mcm", "share_of_atoms": 0.667, "formation_energy_eV_per_atom": -1.324, "structure_is_from": "the Materials Project"}, {"formula": "NpBr3", "space_group": "P6_3/m", "share_of_atoms": 0.333, "formation_energy_eV_per_atom": -1.952, "structure_is_from": "the Materials Project"}], "energy_above_that_mixture_meV_per_atom": 88}, "structure": {"cell": {"a": 6.949, "b": 9.227, "c": 7.031, "beta": 90.71}, "sites": [["Rb", "1a", 0, 0, 0], ["Pb", "2l", 0.5, 0.2477, 0.5], ["Np", "1b", 0, 0.5, 0], ["Br", "2m", 0.2566, 0, 0.6094], ["Br", "2n", 0.2351, 0.5, 0.6573], ["Br", "4o", 0.2612, 0.2812, 0.1408]], "relaxed_in": "r²SCAN+rVV10", "before_relaxation": {"source": "a calculated one from the Alexandria database", "space_group": "P2/m", "cell": {"a": 7.033, "b": 9.383, "c": 7.266, "beta": 90.89}, "sites": [["Rb", "1a", 0, 0, 0], ["Pb", "2l", 0.5, 0.2485, 0.5], ["Np", "1b", 0, 0.5, 0], ["Br", "2m", 0.2681, 0, 0.62], ["Br", "2n", 0.2437, 0.5, 0.6756], ["Br", "4o", 0.2487, 0.2847, 0.154]]}}, "notes_on_the_results": {"notes": ["Through its 6 Br, Pb shares edges with 2 Pb, and corners with 4 Np. Through its 6 Br, Np shares corners with 8 Pb. That count leaves out Rb.", "The magnetic order is undecided, since the lowest states are too close to rank with confidence.", "The band gap is indirect, from a point near k = (0.22, 0.39, 0.17) to a point near k = (0.22, 0, −0.11). Both edges of the gap belong to the majority spin. The least direct gap within one spin lies at Γ. r²SCAN puts the filled 5f levels of neptunium too high and the empty ones too low, so the real gap may be much wider than r²SCAN's, as it was by 1.5 to 2 eV in our tests of three dioxides. Here k is in the reciprocal axes of the conventional cell."]}, "run_times": {"relaxation_and_ground_state": ["The learned potential PET-OMat, first guess at the structure, which DFT may not use (12 atoms): 9 s on 4 vCPUs (AMD EPYC).", "r²SCAN+rVV10 single point, 3 runs (12 atoms, spin-polarised): from 1.9 min to 5.2 min (both of those: 16 k-points, light settings) on 4 vCPUs (Intel Xeon), summing to 12 min.", "r²SCAN+rVV10 single point, 9 runs (24 atoms, spin-polarised): from 50 s (8 k-points, light settings) to 5.0 min (48 k-points) on 16 vCPUs (Intel Xeon), summing to 19 min.", "r²SCAN+rVV10 relaxation, 3 runs (spin-polarised): from 1.8 min (24 atoms, 48 k-points, 2 steps) to 4.7 min (12 atoms, 24 k-points, 11 steps) on 16 vCPUs, summing to 9.7 min.", "r²SCAN+rVV10 relaxation (24 atoms, 48 k-points, spin-polarised, 2 steps): 5.2 min on 32 vCPUs (Intel Xeon).", "r²SCAN+rVV10 single point with band energies, 3 runs (12 atoms, spin-polarised): from 54 s (16 k-points, bands at 17 k-points) to 5.0 min (96 k-points, bands at 52 k-points) on 16 vCPUs (Intel Xeon), summing to 10 min.", "r²SCAN+rVV10+SOC single point with band energies, 2 runs (12 atoms, 16 k-points): 14 min (bands at 17 k-points) and 26 min (with a search for the band edges over many further k-points) on 16 vCPUs (Intel Xeon).", "Together these used 25 vCPU-hours."]}}